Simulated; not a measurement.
{"formula": "CuScS2", "space_group": "P3m1", "property": "effective masses", "method": {"name": "r²SCAN without spin–orbit coupling or phonons, as the bare bands' conductivity masses, averaged over each edge's carriers at 300 K", "program": "The DFT code and BoltzTraP2 26.3.1"}, "notes": ["A carrier's mass is the harmonic mean over directions.", "The distance to the next band is the least at one k-point, among the states within 0.1 eV of the edge.", "Spin–orbit coupling splits a degenerate valence top, and can make the holes' density-of-states mass lighter.", "The remaining notes are on the crystal's structure and ground state.", "r²SCAN puts Cu's and Ag's filled d levels too high, so such a compound's gap is typically 0.6 to 1.1 eV too narrow, and can close."], "caution": "Some of these results are doubtful; see the notes after them.", "structure": {"cell": {"a": 3.734, "c": 5.998}, "sites": [["Cu", "1a", 0, 0, 0], ["Sc", "1b", "1/3", "2/3", 0.3988], ["S", "1a", 0, 0, 0.6232], ["S", "1c", "2/3", "1/3", 0.1401]], "relaxed_in": "r²SCAN", "starting_structure": "a measured one from the Crystallography Open Database"}, "values": {"electron_mass_mₑ": 0.86, "electron_masses_by_direction_mₑ": {"in the ab plane": 0.8, "along c": 1.0}, "electron_density_of_states_mass_mₑ": 2.2, "effective_density_of_conduction_states_at_300_K_per_cm3": 8.3e+19, "conduction_bottom_at": "L", "distance_to_the_next_conduction_band_eV": 1.48, "hole_mass_mₑ": 0.81, "hole_masses_by_direction_mₑ": {"in the ab plane": 0.78, "along c": 0.88}, "hole_density_of_states_mass_mₑ": 1.3, "effective_density_of_valence_states_at_300_K_per_cm3": 3.9e+19, "valence_top_at": "Γ", "distance_to_the_next_valence_band_eV": 0.0}, "ground_state": {"method": "r²SCAN", "program": "dft", "energy_above_hull_meV_per_atom": 0, "magnetic_order": "none"}, "notes_on_the_results": {"notes": ["Two bands meet at the valence top.", "The gap of these bands, 1.08 eV, is well under HSE06's with spin–orbit coupling, 1.88, so their edges may be other states than the real ones, or have other shapes."], "on_the_method": {"known_error": "These bands' gap is far from HSE06's, which our tests don't cover, and a light band's mass can then be off by a factor of two or more."}}, "run_times": {"this_property": ["r²SCAN single point with band energies, 5 runs (4 atoms, 144 k-points): from 3 s (bands at 94 k-points) to 20 s (bands at 320 k-points) on 4 vCPUs, summing to 65 s.", "BoltzTraP2, band interpolation and Boltzmann transport (4 atoms, 4 bands, 585 irreducible k-points): 8 s on 4 vCPUs (AMD EPYC).", "Together these used 4.9 vCPU-minutes."]}}